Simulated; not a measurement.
{"formula": "Cs3Na2ZnF9", "space_group": "P-3m1", "property": "relaxed structure and formation energy", "method": {"name": "r²SCAN", "program": "dft", "known_error": "On oxides and halides in our tests, it missed measured formation enthalpies by 0.07 eV per atom and volumes by 1% on average. Its competing phases and elements may have used any of our builds. Put on one zero, their energies agreed within 0.13 meV per atom in nine of ten, but about one magnetic run in fifty ended in another state."}, "notes": ["A learned potential took the relaxation's first steps, and DFT finished it. No distortion of lower symmetry was looked for, except any that an order of spins or orbitals brings, so the crystal may be unstable against one.", "The hull is built from a list of measured and predicted phases of these elements, in the same method. Most of those were relaxed by a learned potential and then loosely by DFT, which in a few left the potential's cell as it was.", "The states at the Fermi level are averaged over about 0.1 eV.", "A label such as Cs1 counts that element's sites, in the structure's order.", "The formation energy is relative to bcc Cs, bcc Na, hcp Zn and F₂ molecules.", "Our list of phases has no other structure of this formula, so none was compared.", "Without a U, r²SCAN can turn an insulating oxide or halide with moments into a metal.", "r²SCAN can give a metal moments that are too large, or that the real one lacks, and can choose the wrong order."], "caution": "Some of these results are doubtful; see the notes after them.", "structure": {"cell": {"a": 6.173, "c": 7.702}, "sites": [["Cs", "1a", 0, 0, 0], ["Cs", "2d", "1/3", "2/3", 0.3215], ["Na", "2d", "1/3", "2/3", 0.8206], ["Zn", "1b", 0, 0, 0.5], ["F", "3e", 0.5, 0, 0], ["F", "6i", 0.1485, 0.8515, 0.6437]], "relaxed_in": "r²SCAN", "before_relaxation": {"source": "a calculated one from the Alexandria database", "space_group": "P-3m1", "cell": {"a": 6.297, "c": 7.834}, "sites": [["Cs", "1a", 0, 0, 0], ["Cs", "2d", "1/3", "2/3", 0.3246], ["Na", "2d", "1/3", "2/3", 0.8189], ["Zn", "1b", 0, 0, 0.5], ["F", "3e", 0.5, 0, 0], ["F", "6i", 0.1493, 0.8507, 0.6456]]}}, "values": {"formation_energy_eV_per_atom": -2.529, "energy_above_hull_meV_per_atom": 32, "cohesive_energy_eV_per_atom": 3.43, "band_gap_eV": 0.0, "states_at_fermi_level_per_eV_per_atom": 0.92, "unenhanced_sommerfeld_coefficient_mJ_per_K2_per_mol_of_atoms": 2.16, "density_g_per_cm3": 4.45, "volume_Å3_per_atom": 16.94, "magnetic_order": "ferromagnetic", "kind_of_order_is_decided_in_this_method": true, "net_moment_μB_per_formula_unit": 2.0, "dimensions_of_bonding": 3, "is_polar": false, "nearest_neighbours_Å": {"Zn–F": 1.94, "Na–F": 2.25, "Cs–F": 3.05}, "neighbours": {"Cs1": "12 F (6 at 3.09 and 6 at 3.17 Å) [CsF₁₂ cuboctahedron]", "Cs2": "12 F (3 at 3.05, 6 at 3.10 and 3 at 3.17 Å) [CsF₁₂ cuboctahedron]", "Na": "6 F (3 at 2.25 and 3 at 2.40 Å) [NaF₆ octahedron]", "Zn": "6 F at 1.94 Å [ZnF₆ octahedron]", "F1": "2 Na at 2.25 Å (180° apart) and 4 Cs (2 at 3.05 and 2 at 3.09 Å)", "F2": "1 Zn at 1.94 Å, 1 Na at 2.40 Å and 4 Cs (2 at 3.10 and 2 at 3.17 Å)"}, "shortest_distances_of_other_pairs_Å": {"Cs–Na": 3.73, "Cs–Zn": 3.82}, "lowest_mixture_of_other_formulas": [{"formula": "Cs2NaZnF6", "space_group": "R-3m", "share_of_atoms": 0.667, "formation_energy_eV_per_atom": -2.635, "structure_is_by_analogy": true}, {"formula": "CsF2", "space_group": "I4/mmm", "share_of_atoms": 0.2, "formation_energy_eV_per_atom": -2.049, "structure_is_from": "Alexandria"}, {"formula": "NaF", "space_group": "Fm-3m", "share_of_atoms": 0.133, "formation_energy_eV_per_atom": -2.951, "structure_is_from": "the Materials Project"}], "energy_above_that_mixture_meV_per_atom": 32}, "notes_on_the_results": {"notes": ["Through its 6 F, Na shares corners with 3 Na (Na–F–Na 180°) and 3 Zn. Through its 6 F, Zn shares corners with 6 Na. That count leaves out Cs.", "The Zn ions lie on a symmetry axis and, by a rough count from the net moment, may have their d level partly filled. Uniform strains that split it led to no clearly lower state, but no run started from a Jahn–Teller distortion that alternates from ion to ion. So r²SCAN could have missed a gap that needs such a distortion, or an order of the orbitals or charges.", "Its Fermi level lies about 0.2 eV below a gap of about 7.3 eV, with 2 holes between them for every 15 atoms."]}, "run_times": {"relaxation_and_ground_state": ["The learned potential PET-MAD, first guess at the structure, which DFT may not use (15 atoms): 22 s on 4 vCPUs (Intel Xeon).", "r²SCAN single point, 5 runs (15 atoms): from 12 s (135 k-points, light settings) to 24 s (144 k-points, spin-polarised, light settings) on 4 vCPUs (Intel Xeon), summing to 90 s.", "r²SCAN single point, 12 runs (spin-polarised): from 6 s (15 atoms, 100 k-points, light settings) to 73 s (60 atoms, 100 k-points) on 16 vCPUs, summing to 5.4 min.", "r²SCAN relaxation, 4 runs (spin-polarised): from 27 s (30 atoms, 72 k-points, 5 steps) to 2.1 min (60 atoms, 40 k-points, 5 steps) on 16 vCPUs, summing to 4.0 min.", "r²SCAN single point with band energies, 2 runs (15 atoms, 448 k-points, spin-polarised): 19 s (bands at 13 k-points) and 40 s (bands at 117 k-points) on 16 vCPUs (Intel Xeon).", "Together these used 2.9 vCPU-hours."]}}